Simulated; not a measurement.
{"title": "A matched pair for the selective deposition of HfO₂: HfCp₂Cl₂, with BuSH as the inhibitor, on Cu(111) and on SiO₂", "precursor": "HfCp₂Cl₂ [dichlorobis(cyclopentadienyl)hafnium]", "inhibitor": "BuSH [butanethiol]", "co-reactant": "H₂O [water]", "series": ["Selective deposition: each precursor, after BuSH [butanethiol], on two surfaces. The first is bare Cu(111), and the second is amorphous SiO₂ with 4.1 OH per nm²", "Selective deposition: HfCp₂Cl₂ [dichlorobis(cyclopentadienyl)hafnium], after each inhibitor, on two surfaces. The first is bare Cu(111), and the second is amorphous SiO₂ with 4.1 OH per nm²"], "method": "Plane-wave PAW DFT, on periodic slabs. Learned potentials quenched any glass and proposed the poses and paths, and r²SCAN+rVV10 refined the lowest, so it gives the structures, bond lengths and charges. The other functionals' energies are single points on those structures, with hybrids only where the slab has a gap. A lower pose or path may exist, and only a few sorts of first reaction were searched. On a layer those were up to three sorts at what is left of the surface, and one attack on the inhibitor.", "known_errors": "Such calculations failed our test of whether they predict a measured selectivity. A kinetic rule, which we fixed beforehand, turned their energies into a call of growth on one surface, on the other, or with no selectivity. It was right for 22 of 50 published cases (44%), where always saying “no selectivity” is right for 25. Of the 25 selective cases it got 6 and had 3 backwards, and it called 9 of the other 25 selective. Where all the functionals agreed it was right for 19 of 38. On 24 further cases it got 11, as does that same guess. This tests the slabs, the energies and that rule together, and says nothing of any one energy's accuracy. The simpler comparisons of rates that are given here weren't tested themselves, and neither they nor the methods' agreement should be read as a forecast of whether or where a film grows. Each surface is one small, ideal patch, which is taken to stay as it is. A rate is that of the most reactive site that was found, however scarce, so a face with few such sites can seem as reactive as one with many. Steps, grain boundaries, dirt, later reactions, the precursor's decomposition in the gas and the growth of nuclei are left out, so a ratio of first steps' rates isn't a film's selectivity. This method's transition states missed our check against measurements: r²SCAN+rVV10 put 18 of 19, mostly of small molecules on silicon and metals, lower against the gas than experiments do, and was off by 0.38 eV on average (76% of their mean size, or 3.7 decades in a rate at 250 °C), and rev-vdW-DF2 by 0.30 eV (59%). A second check judged r²SCAN+rVV10's mean errors by pass marks that we fixed beforehand. Its measurements are mostly of small molecules, and its desorptions mostly of weakly bound ones, near 200 K. The 55 free-energy barriers to desorption from metals were 22% off, mostly too high, which passes, but is no better than guessing one value for all (rev-vdW-DF2 was 30% off, mostly too low, and misses). Without Au and Ag r²SCAN+rVV10's error is 32%, which would miss. The 31 on bare oxides and graphite were 18% off, which passes (rev-vdW-DF2 was 29% off, and misses). The 20 prefactors of desorption were 1.5 decades off, mostly too high, which only just passes, but is no better than guessing one value for all. The 16 free-energy barriers to a first reaction on metals were 26% off, mostly too low, which misses (rev-vdW-DF2 was 26% off, mostly too low, and misses). The 14 free-energy barriers to a layer's decomposition on metals were 51% off, mostly too high, which misses, and is no better than guessing one value for all (rev-vdW-DF2 was 50% off, and misses). The worst was four times too high, in a perfect layer that left its fragments no free site, and 3 more layers gave no value. The 10 chances that a precursor reacts at a collision were 4.2 decades off, too high in 8, which misses, and is no better than guessing one value for all (rev-vdW-DF2 was 4.0 decades off, too high in 8, and misses). About half of those references are our estimates from the dose that saturates a face, whereas the calculation is for its best site. The 12 chances that H₂ or CH₄ reacts at a collision with a metal were 1.6 decades off, too high in 12, which passes (rev-vdW-DF2 was 1.0 decades off, too high in 10, and passes). The 43 full layers' densities were 27% off, which misses. On metals the outcome was right for 42 of 43 molecules that react on heating, and 18 of 27 that leave whole, which misses. Another 5 of its slowest cases hadn't ended. No rate was checked for a precursor of Mo, Ru or Hf, on a native oxide, or for any precursor on a layer. The SiO₂ slab isn't in its lowest form. The values here count from the slab as it was prepared, unless they say otherwise.", "definitions": "Energies are electronic ones, in eV, with no zero-point term. A binding energy, a top and a reaction energy count from the surface and the molecule apart, and are negative where they lie lower. A reaction's top is its highest saddle, or what stands in for one, and its products may lie higher still. Its barrier is that top above the whole molecule's bound state, as it's given. No barrier was searched between that state and the gas or a path's start, so the desorption barrier is taken as the binding's size. A reaction's values are those of the site where its path was followed, and its product may lie lower at another. A table of the fastest reaction's rates takes each method's own fastest at each temperature. But on a layer each reaction's way in from the gas was followed too, and gives the top where it's the harder step. A layer's loss counts from the intact layer, with any co-reactant apart. It's that of one of the better-held molecules, so a weaker one may go sooner, and the last ones later. A method that has no value for it is given r²SCAN+rVV10's in the fates. Those and the uptakes are a freshly dosed layer's, before any co-reactant. A star marks what is bound to the surface, and ·H a molecule or ligand that has taken up a hydrogen.", "rates": {"about": "Rates are by transition-state theory, from each named method's energies on r²SCAN+rVV10's structures, with a value for each temperature. The spread is the range of the methods' logarithms. rev-vdW-DF2 and optB88-vdW are close kin, so their agreement shows little. Gases are ideal, with their translation, rigid rotation, symmetry number and spin. Calculated vibrations are r²SCAN+rVV10's harmonic ones, of the whole molecule and of the surface's light atoms that it engages. A small imaginary one counts as real, and any under 50 cm⁻¹ is raised to that. Estimated vibrations come from a rule of ours, which turns a gas's rigid motions into soft vibrations and is fitted to calculated ones, so their prefactors are only typical ones. On 919 calculated states, most of them outside that fit, it misses the free energy's thermal part by 12% on average (about 13-fold in a rate at 280 °C), and by far more with bulky ligands, so it's shifted to match a like calculated state where there is one. For a bulky precursor that is bonded or reacting on an insulator's layer, that shift instead comes from fits of ours to how tightly its structure is held, made on about 4,000 calculated states. With each face left out in turn, they miss those states' thermal part by 5% on average (about threefold in a rate at 250 °C). They're less sure in the most crowded states, and at a top that is no saddle. On a conductor's layer the same fits are used, and are less sure, since they were made on insulators. They're corrected there by half of their mean miss on the clean face, for that precursor or else for others. Every site is taken to cover 0.2 nm², to match the calculated one, to ignore its neighbours and to trap each molecule that strikes it while it's empty. Desorption follows from that by detailed balance. “At once” marks a constant over kT/h, about 10¹³ s⁻¹, where this theory fails and no spread is given. A reaction's rate is how fast an unreacted site is converted for good, if that were its only reaction. A product can fall back until its by-product leaves, or until a further step uses it up, which is assumed to take a second. Only the time that a site spends unreacted is counted, so a rate can exceed that step's. A layer's group that leaves as a molecule counts as lost only once it's in the gas. An H atom that splits off an arriving molecule on a metal is assumed not to return. The rate includes the wait for a molecule, so it can't exceed the collisions, and methods that all reach that limit may still differ on the barrier. Tunnelling, other conformers and a weakly bound molecule's free gliding are left out, so the spread isn't the whole error. These are single steps on an ideal face, and not rates of growth.", "celsius": [150, 250, 350], "pressures_Pa": {"precursor": 10, "inhibitor": 100, "co-reactant": 100}}, "surfaces": {"Cu(111)": {"is": "bare Cu(111)", "work_function_eV": {"r²SCAN+rVV10": 4.93}}, "SiO₂": {"is": "amorphous SiO₂ with 4.1 OH per nm²", "note": "This is one patch of 1.5 nm² of one glass, whose sites differ from each other and from other patches'. It has strained small rings, and hollows about 5 Å deep.", "its_form_here": "These are the values of another form of the surface, 0.02 eV below the prepared one in r²SCAN+rVV10, to which it relaxed once a molecule was taken off.", "slab's_band_edges_from_the_vacuum_eV": {"r²SCAN+rVV10": {"highest_filled": -7.93, "lowest_empty": -1.73}, "HSE06-D3(BJ)": {"highest_filled": -8.87, "lowest_empty": -1.55}}}}, "precursor_on_the_clean_surfaces": {"Cu(111)": {"cell": "0.88 nm², 64 atoms before the gas, 4×4 k-points and 510 eV", "whole_molecule": {"held_by": "1 bond between its Cl and the face's Cu", "shortest_distances_Å": {"its Cl to the face's Cu": 2.51}, "bader_charge_of_the_bound_molecule_e": -0.02, "binding_energy_eV": {"r²SCAN+rVV10": -1.0, "rev-vdW-DF2": -0.75, "optB88-vdW": -0.94, "spread": "0.25 eV (25%)"}, "vibrations": "calculated", "desorption": {"log10_prefactor_per_second_at_250_C": 17.2, "log10_rate_constant_per_second": {"r²SCAN+rVV10": [6.4, 8.5, 9.9], "rev-vdW-DF2": [9.3, 10.9, 11.9], "optB88-vdW": [7.2, 9.1, 10.4], "spread": [2.9, 2.4, 2.0]}}}, "fastest_reaction_by_r²SCAN+rVV10_at_250_C": {"equation": "HfCp₂Cl₂ → C₁₀H₉Cl₂Hf* + H*, by C–H scission", "doubts": ["Some of these results are doubtful; see the notes after them."], "sort": "scission of one of its C–H bonds", "lengths_at_its_top_Å": {"C–H, parting": 1.64}, "bader_charge_of_the_gas's_atoms_at_its_end_e": -0.86, "reaction_energy_eV": {"r²SCAN+rVV10": -0.9, "rev-vdW-DF2": -0.19, "optB88-vdW": -0.17, "spread": "0.73 eV (81%)"}, "vibrations": "calculated", "log10_prefactor_per_second_at_250_C": 12.1, "notes_on_the_results": {"doubts": ["By r²SCAN+rVV10 at 250 °C its H could return within a second, so its rate holds only if that H is carried off."]}}, "other_reactions": [{"equation": "HfCp₂Cl₂ → Hf(C₅H₅)₂Cl* + Cl*", "r²SCAN+rVV10": {"reaction_energy_eV": -0.88}, "notes_on_the_results": {"doubts": ["At 250 °C its product mostly falls back."]}}, {"equation": "HfCp₂Cl₂ → Hf(C₅H₅)Cl₂* + C₅H₅*", "doubts": ["Some of these results are doubtful; see the notes after them."], "r²SCAN+rVV10": {"reaction_energy_eV": -1.23}, "notes_on_the_results": {"doubts": ["At 250 °C its product mostly falls back.", "A stretch of its way has no located saddle, and a higher one may lie there.", "One of its bonds parts where no saddle was located, so its saddle is that of another stage.", "On its path the molecule comes near its periodic image, so the values include that contact."]}}]}, "SiO₂": {"cell": "1.45 nm², 101 atoms before the gas, 1×1 k-points and 540 eV", "whole_molecule": {"held_by": "1 hydrogen bond between its Cl and the face's H", "shortest_distances_Å": {"its Cl to the face's H": 2.09}, "bader_charge_of_the_bound_molecule_e": 0.07, "binding_energy_eV": {"r²SCAN+rVV10": -1.31, "rev-vdW-DF2": -1.22, "optB88-vdW": -1.56, "HSE06-D3(BJ)": -1.51, "ωB97M-V": -1.39, "spread": "0.34 eV (26%)"}, "vibrations": "calculated", "desorption": {"log10_prefactor_per_second_at_250_C": 18.4, "log10_rate_constant_per_second": {"r²SCAN+rVV10": [4.0, 6.7, 8.6], "rev-vdW-DF2": [5.1, 7.6, 9.3], "optB88-vdW": [1.0, 4.3, 6.6], "HSE06-D3(BJ)": [1.6, 4.8, 7.0], "ωB97M-V": [3.0, 6.0, 7.9], "spread": [4.1, 3.3, 2.7]}}}, "fastest_reaction_by_r²SCAN+rVV10_at_250_C": {"equation": "O–H* + HfCp₂Cl₂ → O–Hf(C₅H₅)₂Cl* + HCl", "sort": "exchange of its Cl with the face's O–H", "lengths_at_its_top_Å": {"O–H, parting": 1.08, "H–Cl, forming": 1.72, "Hf–O, forming": 2.19}, "reaction_energy_with_the_by_product_in_the_gas_eV": {"r²SCAN+rVV10": -0.23, "rev-vdW-DF2": -0.16, "optB88-vdW": -0.34, "HSE06-D3(BJ)": -0.26, "ωB97M-V": -0.26, "spread": "0.18 eV (78%)"}, "desorption_barrier_of_the_by_product_eV": {"r²SCAN+rVV10": 0.3, "rev-vdW-DF2": 0.26, "optB88-vdW": 0.33, "HSE06-D3(BJ)": 0.27, "ωB97M-V": 0.26, "spread": "0.07 eV (23%)"}, "vibrations": "calculated", "log10_prefactor_per_second_at_250_C": 11.3, "notes_on_the_results": {"doubts": ["A path with a saddle 0.41 eV lower was passed over, for its poorer product or its other stages."]}}, "other_reactions": [{"equation": "O–H* + HfCp₂Cl₂ → O–Hf(C₅H₅)Cl₂* + CpH", "r²SCAN+rVV10": {"reaction_energy_with_the_by_product_in_the_gas_eV": -0.76}, "notes_on_the_results": {"doubts": ["A neighbouring proton served, and at the path's end its group hasn't got the reacting group's own in return."]}}]}}, "inhibitor_on_the_clean_surfaces": {"Cu(111)": {"cell": "0.88 nm², 64 atoms before the gas, 4×4 k-points and 510 eV", "whole_molecule": {"held_by": "1 bond between its S and the face's Cu", "shortest_distances_Å": {"its S to the face's Cu": 2.34}, "bader_charge_of_the_bound_molecule_e": 0.05, "binding_energy_eV": {"r²SCAN+rVV10": -1.14, "rev-vdW-DF2": -0.9, "optB88-vdW": -1.0, "spread": "0.24 eV (21%)"}, "vibrations": "calculated", "desorption": {"log10_prefactor_per_second_at_250_C": 17.3, "log10_rate_constant_per_second": {"r²SCAN+rVV10": [4.6, 7.0, 8.7], "rev-vdW-DF2": [7.4, 9.3, 10.6], "optB88-vdW": [6.3, 8.4, 9.9], "spread": [2.8, 2.3, 1.9]}}}, "fastest_reaction_by_r²SCAN+rVV10_at_250_C": {"equation": "BuSH → SBu* + H*, by S–H scission", "doubts": ["Some of these results are doubtful; see the notes after them."], "sort": "scission of its S–H bond", "lengths_at_its_top_Å": {"S–H, parting": 1.67}, "bader_charge_of_the_gas's_atoms_at_its_end_e": -0.68, "vibrations": "calculated", "log10_prefactor_per_second_at_250_C": 13.1, "notes_on_the_results": {"doubts": ["Its reaction energy is that of a lower form of the product, to which no way was calculated."]}}, "other_reactions": [{"equation": "BuSH → SH* + C₄H₉*", "doubts": ["Some of these results are doubtful; see the notes after them."], "notes_on_the_results": {"doubts": ["At 250 °C its product mostly falls back.", "Its reaction energy is that of a lower form of the product, to which no way was calculated."]}}]}, "SiO₂": {"cell": "1.45 nm², 101 atoms before the gas, 1×1 k-points and 540 eV", "whole_molecule": {"held_by": "2 hydrogen bonds between its S and the face's H", "shortest_distances_Å": {"its S to the face's H": 2.17}, "bader_charge_of_the_bound_molecule_e": 0.09, "binding_energy_eV": {"r²SCAN+rVV10": -0.94, "rev-vdW-DF2": -0.9, "optB88-vdW": -1.14, "HSE06-D3(BJ)": -1.03, "ωB97M-V": -0.94, "spread": "0.24 eV (26%)"}, "vibrations": "calculated", "desorption": {"log10_prefactor_per_second_at_250_C": 17.4, "log10_rate_constant_per_second": {"r²SCAN+rVV10": [7.6, 9.5, 10.8], "rev-vdW-DF2": [8.1, 9.9, 11.1], "optB88-vdW": [5.2, 7.5, 9.1], "HSE06-D3(BJ)": [6.5, 8.6, 10.0], "ωB97M-V": [7.6, 9.5, 10.8], "spread": [2.9, 2.4, 2.0]}}}, "fastest_reaction_by_r²SCAN+rVV10_at_250_C": {"equation": "OH* + BuSH → SBu* + H₂O", "sort": "condensation of its S–H with the face's O–H group", "lengths_at_its_top_Å": {"S–H, parting": 1.68, "Si–O, parting": 1.74, "H–O, forming": 1.16, "Si–S, forming": 2.47}, "desorption_barrier_of_the_by_product_eV": {"r²SCAN+rVV10": 0.2, "rev-vdW-DF2": 0.06, "optB88-vdW": 0.13, "HSE06-D3(BJ)": 0.06, "ωB97M-V": 0.17, "spread": "0.14 eV (70%)"}, "vibrations": "calculated", "log10_prefactor_per_second_at_250_C": 11.9}, "other_reactions": [{"equation": "BuSH → SBu* + H*, by S–H scission, opening one of the face's Si–O bonds", "notes_on_the_results": {"doubts": ["At 250 °C its product mostly falls back.", "A path with a saddle 0.12 eV lower was passed over, for its poorer product or its other stages."]}}]}}, "inhibitor_layers": {"Cu(111)": {"form": "a layer of C₄H₉S from BuSH, held by S–Cu bonds (BuSH → C₄H₉S* + ½ H₂)", "molecules_in_the_cell": 9, "molecules_per_nm2": 6.1, "height_Å": 7.9, "bonds_to_the_face": {"S–Cu": {"for_each_molecule": 3.0, "mean_Å": 2.31}}, "share_of_the_face_hidden_from_above": 0.97, "widest_opening_from_above_Å": 0.4, "widest_opening_with_one_missing_Å": 2.2, "energy_of_adding_the_first_eV": {"r²SCAN+rVV10": -1.59, "rev-vdW-DF2": -1.2, "optB88-vdW": -1.23, "spread": "0.39 eV (25%)"}, "loss_by_heat": {"equation": "C₄H₉S* → C₄H₉* + S*", "doubts": ["Some of these results are doubtful; see the notes after them."], "reaction_energy_eV": {"r²SCAN+rVV10": 1.39, "rev-vdW-DF2": 1.29, "optB88-vdW": 1.25, "spread": "0.14 eV (10%)"}, "vibrations": "calculated and estimated", "log10_rate_of_crossing_its_top_per_molecule_per_second": {"r²SCAN+rVV10": [-5.1, -1.6, 0.7], "rev-vdW-DF2": [-3.7, -0.5, 1.7], "optB88-vdW": [-3.4, -0.3, 1.9], "spread": [1.7, 1.3, 1.2]}, "notes_on_the_results": {"doubts": ["By r²SCAN+rVV10 at 250 °C its product mostly falls back, so its rate of crossing is an upper limit on its decomposing by this path.", "In C₄H₉S* → C₄H₉* + S* nothing was followed to the gas. Its products lie where the path ended, which may be far above their lowest places. So the molecule may decompose nearly as fast as it crosses that top."]}}, "loss_by_H₂O": {"equation": "C₄H₉S* + H₂O → BuSH + OH*", "doubts": ["Some of these results are doubtful; see the notes after them."], "reaction_energy_with_the_by_product_in_the_gas_eV": {"r²SCAN+rVV10": 1.75, "rev-vdW-DF2": 1.65, "optB88-vdW": 1.76, "spread": "0.11 eV (6%)"}, "the_same_with_the_product_settled_to_a_lower_form_which_the_rates_do_not_use_eV": {"r²SCAN+rVV10": 1.51, "rev-vdW-DF2": 1.42, "optB88-vdW": 1.52, "spread": "0.10 eV (7%)"}, "vibrations": "calculated", "notes_on_the_results": {"doubts": ["A stretch of its way has no located saddle, and a higher one may lie there.", "This is of H₂O's binding. No bound state of the whole molecule was found."]}}}, "SiO₂": {"form": "a layer of C₄H₉S from BuSH, held by S–Si bonds, in place of some of the face's OH (BuSH + OH* → C₄H₉S* + H₂O)", "molecules_in_the_cell": 5, "molecules_per_nm2": 3.4, "height_Å": 3.5, "bonds_to_the_face": {"S–Si": {"for_each_molecule": 1.0, "mean_Å": 2.11}}, "share_of_the_face_hidden_from_above": 0.94, "widest_opening_from_above_Å": 1.6, "widest_opening_with_one_missing_Å": 2.4, "face's_protons_left_in_the_cell": {"O–H": 1}, "energy_of_adding_the_first_eV": {"r²SCAN+rVV10": 0.24, "rev-vdW-DF2": 0.19, "optB88-vdW": 0.06, "HSE06-D3(BJ)": 0.06, "ωB97M-V": 0.2, "spread": "0.18 eV (75%)"}, "notes_on_the_results": {"doubts": ["By r²SCAN+rVV10 this form wouldn't be taken up in 100 s at 100 Pa and then stay for a second, between 100 and 300 °C, so the layer may not form.", "At 200 °C, with the inhibitor at 100 Pa and what it gives off at 0.1 Pa, this layer's free energy is about 1.7 eV a cell above that of the clean face, by r²SCAN+rVV10 and a lone molecule's thermal terms. So it would fill only with more of the inhibitor, or less of that gas."]}}}, "precursor_on_a_full_layer": {"Cu(111)": {"note": "These take the layer as given, though r²SCAN+rVV10 doesn't show it to stay at 350 °C.", "cell": "1.48 nm², with 234 atoms in the slab and its layer, 2×2 k-points and a cutoff of 510 eV", "not_searched": ["The clean face's reaction HfCp₂Cl₂ → C₁₀H₉Cl₂Hf* + H*, by C–H scission wasn't searched here.", "The products of scission of its Hf–Cl bond didn't keep their bonds as DFT relaxed them.", "The products of scission of its Hf–C₅H₅ bond didn't keep their bonds as DFT relaxed them."], "whole_molecule": {"held_by": "no bond or hydrogen bond, going by distances", "shortest_distances_Å": {"its Cl to an inhibitor's H": 2.82}, "height_of_its_Hf_above_the_undisturbed_layer's_highest_heavy_atom_Å": 4.3, "bader_charge_of_the_bound_molecule_e": 0.0, "binding_energy_eV": {"r²SCAN+rVV10": -0.45, "rev-vdW-DF2": -0.43, "optB88-vdW": -0.65, "spread": "0.22 eV (49%)"}, "vibrations": "estimated", "desorption": {"log10_rate_constant_per_second": {"r²SCAN+rVV10": ["at once", "at once", "at once"], "rev-vdW-DF2": ["at once", "at once", "at once"], "optB88-vdW": [11.2, 12.5, "at once"]}}}}, "SiO₂": "It wasn't calculated, since this layer isn't shown to stay at any of these temperatures, by any of the methods."}, "precursor_on_a_layer_with_one_molecule_missing": {"Cu(111)": {"note": "These take the layer as given, though r²SCAN+rVV10 doesn't show it to stay at 350 °C.", "cell": "1.48 nm², with 220 atoms in the slab and its layer, 2×2 k-points and a cutoff of 510 eV", "not_searched": ["The clean face's reaction HfCp₂Cl₂ → C₁₀H₉Cl₂Hf* + H*, by C–H scission wasn't searched here.", "The products of scission of its Hf–C₅H₅ bond didn't keep their bonds as DFT relaxed them."], "whole_molecule": {"held_by": "no bond or hydrogen bond, going by distances", "shortest_distances_Å": {"its Cl to an inhibitor's H": 2.79}, "height_of_its_Hf_above_the_undisturbed_layer's_highest_heavy_atom_Å": 2.3, "bader_charge_of_the_bound_molecule_e": 0.01, "binding_energy_eV": {"r²SCAN+rVV10": -0.63, "rev-vdW-DF2": -0.53, "optB88-vdW": -0.83, "spread": "0.30 eV (48%)"}, "vibrations": "estimated", "desorption": {"log10_prefactor_per_second_at_250_C": 17.6, "log10_rate_constant_per_second": {"r²SCAN+rVV10": [11.4, 12.6, "at once"], "rev-vdW-DF2": [12.6, "at once", "at once"], "optB88-vdW": [9.0, 10.7, 11.8], "spread": [3.6, null, null]}}}, "fastest_reaction_by_r²SCAN+rVV10_at_250_C": {"equation": "HfCp₂Cl₂ → Hf(C₅H₅)₂Cl* + Cl*", "doubts": ["Some of these results are doubtful; see the notes after them."], "sort": "scission of its Hf–Cl bond", "lengths_at_its_top_Å": {"Hf–Cl, parting": 3.67}, "reaction_energy_eV": {"r²SCAN+rVV10": 1.1, "rev-vdW-DF2": 1.13, "optB88-vdW": 0.74, "spread": "0.39 eV (35%)"}, "vibrations": "estimated", "log10_prefactor_per_second_at_250_C": 11.9, "notes_on_the_results": {"doubts": ["By r²SCAN+rVV10 at 250 °C its product mostly falls back, so its rate rests on the assumed further step, and would be higher if that is quicker, as when its parts move apart on the metal or one of them desorbs.", "Its saddle wasn't followed down to the reactants and the products.", "Its product has a HfC₁₀H₁₀Cl with no bond to the face or the layer. Whether that would stay wasn't calculated.", "The search moved inhibitors by up to 2.1 Å across the face, and the energies include that. No barrier to those moves was calculated, so the layer may block more than this shows.", "The search drew one of the face's own Cu atoms 2.1 Å up, and the energies include that. No barrier to that was calculated.", "The single point of the reaction's top lies 0.20 eV below the run that made its structure, so the two are probably in different electronic states."]}}}, "SiO₂": "It wasn't calculated, since this layer isn't shown to stay at any of these temperatures, by any of the methods."}, "comparison": {"about": "These are calculated steps on ideal slabs, and no forecast of whether or where a film grows, even where the methods agree. A rule that we built on such steps called 22 of 50 published cases of selective deposition rightly (44%), where always saying “no selectivity” gets 25. What follows comes from the same states as the rates above. The precursor's uptake is how often an empty site gains it for at least a second. Where the bound molecule stays that long, every collision is assumed to count, less any that a calculated saddle before that state turns back. Otherwise it's the collisions times the chance of its likeliest reaction that leaves its central atom there. It has a range where a product can fall back or carry that atom off, or where the whole molecule, if it ignored its neighbours, would fill most sites but leaves within a second, as the further step that uses that state up takes a second or no time. Where r²SCAN+rVV10 has a by-product leave within that second, its calculated exit is the further step, and gives no range. By our own criterion the inhibitor stays where a lone molecule takes the layer's form within 100 s at 100 Pa, and then can't return to the gas within a second. A form that loses an H to a metal, or an acidic one to a bare metallic nitride's N or a metal's adsorbed O (whose hop to the metal is assumed), stays instead unless it's over 0.2 eV uphill in free energy, with that H adsorbed or gone as H₂ at 0.1 Pa, and always where we lack the H's energy. The layer is then taken to be complete, unless heat removes one of its molecules, or takes one over the top of a scission on a metal (other than a β hydrogen's), within a second, which may only thin it, and the precursor then has no rate. Nor has it where a form that wouldn't last crosses such a top, or loses one of two fragments other than H, sooner than it returns to the gas. Otherwise, where no form stays the surface is taken to be clean, though a few molecules may still break there, and where only another form does, whose layer wasn't calculated, the precursor has no rate. A layer is full by our own cut-off on what a further molecule gains, and a missing molecule's site is as it was before the inhibitor came. Further bonds, cross-links and reactions of a molecule's leftover ligands are left out, and only a few sorts of loss were searched. A form that has given off a by-product is assumed not to return, though on a hydroxylated oxide it might, by taking a neighbouring OH's proton.", "the_inhibitor's_fate": {"Cu(111)": {"r²SCAN+rVV10": ["stays", "stays", "may decompose"], "rev-vdW-DF2": ["stays", "stays", "may decompose"], "optB88-vdW": ["stays", "stays", "thins or decomposes"]}, "SiO₂": {"r²SCAN+rVV10": ["reacts too slowly to stay", "reacts too slowly to stay", "reacts too slowly to stay"], "rev-vdW-DF2": ["reacts too slowly to stay", "reacts too slowly to stay", "reacts too slowly to stay"], "optB88-vdW": ["reacts too slowly to stay", "reacts too slowly to stay", "reacts too slowly to stay"], "HSE06-D3(BJ)": ["reacts too slowly to stay", "reacts too slowly to stay", "reacts too slowly to stay"], "ωB97M-V": ["reacts too slowly to stay", "reacts too slowly to stay", "reacts too slowly to stay"]}}, "log10_of_the_precursor's_uptake_on_Cu(111)_over_that_on_SiO₂": {"without the inhibitor": {"r²SCAN+rVV10": ["-3.1 to 2.0", "-2.4 to 3.0", "-1.7 to 3.4"], "rev-vdW-DF2": ["-6.3 to 0.6", "-6.2 to 0.8", "-4.9 to 1.0"], "optB88-vdW": ["-9.2 to -0.9", "-8.5 to -0.4", "-7.0 to 0.0"], "spread": [6.1, 6.1, 5.3]}}, "at_250_C": {"the inhibitor": "By r²SCAN+rVV10, on Cu(111) the inhibitor stays, and on SiO₂ it reacts too slowly to stay. On Cu(111) heat breaks up a better-held molecule of the layer in very roughly 10^2 s (C₄H₉S* → C₄H₉* + S*, +1.4 eV), though its fragments lie so high, where its path ended, that they would nearly always rejoin. What that leaves can differ from the calculated gap.", "without the inhibitor": "By r²SCAN+rVV10, on Cu(111) the precursor is taken up by reacting (HfCp₂Cl₂ → C₁₀H₉Cl₂Hf* + H*, by C–H scission), at about 10^-1 s⁻¹, or at about 10^4 s⁻¹ if the product of another path (HfCp₂Cl₂ → Hf(C₅H₅)₂Cl* + Cl*), which can fall back, is used up at once. On Cu(111) that holds only if the H that it loses doesn't return, which is unlikely unless it reacts further, as the step is uphill in free energy even with that H gone as H₂. On SiO₂ the precursor is taken up by reacting (O–H* + HfCp₂Cl₂ → O–Hf(C₅H₅)₂Cl* + HCl), at about 10^1 s⁻¹. On SiO₂ that reaction may have an easier way than the one that is given, so the rate may be too low. Its calculated uptake is left undecided between the two by all 3 methods."}}, "run_times": {"about": "Measured hours of all the calculations that this pair draws on, most of which other records share. A card is a GPU.", "programs": ["dft", "dft", "PET-MAD-S 1.6.0", "dft-python", "simple-dftd3 1.7"], "r²SCAN+rVV10": {"core_hours": 1922.13, "card_hours": 0.24}, "rev-vdW-DF2": {"core_hours": 210.27}, "optB88-vdW": {"core_hours": 193.58}, "HSE06-D3(BJ)": {"core_hours": 0.26, "card_hours": 0.14}, "ωB97M-V": {"core_hours": 0.83, "card_hours": 0.27}, "searches, and other runs": {"core_hours": 1004.19, "card_hours": 0.27}}}